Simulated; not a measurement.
{"formula": "BaZrSi2O7", "space_group": "C2", "property": "band gap under pressure", "method": {"name": "r²SCAN, from cells of slightly less and more volume with the shape and atoms relaxed, at 0 K", "program": "dft", "known_error": "In our tests of r²SCAN on nine mostly stiff crystals without moments, the gap's dE/d ln V was on average 1.0 eV from the measured one and its dE/dP 7 meV per GPa, though a soft crystal's error per GPa can be many times that."}, "notes": ["The remaining notes are on the crystal's structure and ground state.", "The gap in r²SCAN is typically 20 to 30% too narrow, by our tests."], "caution": "Some of these results are doubtful; see the notes after them.", "structure": {"cell": {"a": 7.192, "b": 8.848, "c": 4.718, "beta": 98.82}, "sites": [["Ba", "2a", 0, 0, 0], ["Zr", "2a", 0, 0.5931, 0], ["Si", "4c", 0.2066, 0.2704, 0.4312], ["O", "2b", 0, 0.2029, 0.5], ["O", "4c", 0.1481, 0.77, 0.2739], ["O", "4c", 0.164, 0.4287, 0.2533], ["O", "4c", 0.2117, 0.6449, 0.7721]], "relaxed_in": "r²SCAN", "starting_structure": "a calculated one from the Alexandria database"}, "values": {"gap_slope_with_pressure_meV_per_GPa": null, "gap_slope_with_log_volume_eV": null, "least_direct_gap_slope_with_log_volume_eV": -6.78, "hydrostatic_bulk_modulus_GPa": 127}, "ground_state": {"method": "r²SCAN", "program": "dft", "energy_above_hull_meV_per_atom": 76, "band_gap_eV": 4.91, "magnetic_order": "none"}, "notes_on_the_results": {"notes": ["With 2% less and more volume (steps of 0.02 in ln V), and the shape and atoms relaxed, the pressure changes by +2.54 and −2.55 GPa, which is a bulk modulus of 127 GPa. Each 1% of volume changes a by 0.19%, b by 0.59% and c by 0.26%, and the angles too.", "The r²SCAN gap changes by +89 meV when squeezed and by −125 meV when stretched. Those make no single slope, as the top of the valence bands moves to another k-point when squeezed. The squeezed side alone gives a dE/d ln V of −4.47 eV and the stretched side −6.25, and neither counts as a result.", "The least direct gap changes by +132 meV when squeezed and by −139 meV when stretched, so its dE/d ln V is −6.78 eV and its dE/dP is 53.2 meV per GPa.", "The remaining notes are on the crystal's structure and ground state.", "The crystal lies 76 meV per atom above another structure of this formula, one built by analogy with a form of SrZrSi₂O₇, in space group P2_1/c."]}, "run_times": {"this_property": ["r²SCAN relaxation in a fixed cell, 9 runs (11 atoms, 288 k-points): from 10 s to 29 s (both of those: 4 steps) on 16 vCPUs, summing to 3.6 min.", "r²SCAN single point with band energies, 3 runs (11 atoms, 75 k-points): from 25 s (bands at 47 k-points) to 30 s (bands at 68 k-points) on 4 vCPUs (Intel Xeon), summing to 80 s.", "Together these used 63 vCPU-minutes."]}}